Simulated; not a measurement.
{"formula": "FeRuTe4", "space_group": "P2/m", "property": "lattice thermal conductivity", "of": {"temperature_K": 600}, "method": {"name": "the phonons' Boltzmann equation with three-phonon, four-phonon and isotope scattering, and wave-like tunnelling between branches, on forces from r²SCAN", "program": "The DFT code, phono3py 4.13 and FourPhonon 1.3, with our own scripts for the force constants", "known_error": "In our test of r²SCAN near 300 K on 44 crystals that are bonded in three dimensions, it lay typically 13% above single crystals' measured values and 50% above polycrystals', and one in ten was off by a factor of 2."}, "notes": ["Fe and Ru are ordered here on sites with like surroundings, over which a real sample may mix them at random. The conductivity is the ordered model's. Scattering by disorder is left out, so the disordered alloy's may be several times lower, above all where it mixes unlike masses.", "The conductivity is a mean over directions, for the perfect lattice as it is at 0 K, whether or not that survives to this temperature.", "The force constants were fitted to the forces in 244 randomly displaced supercells, with Born charges found by perturbation theory with r²SCAN.", "The strongest bonds set the cubic forces' share, which says little of a loosely held atom.", "The carriers' medians are weighted by the heat that each mode carries, and that of the free path needn't be the product of the other two. These medians follow whichever modes still carry the heat, so more scattering can raise them.", "Branches are counted from the lowest at each wavevector.", "The phonons' mesh has 2,431 wavevectors, and a listed mode's share of the heat is that of all its equivalent wavevectors together. The modes nearest Γ also stand for the longer waves that the mesh misses, so their shares, and those of the lowest frequencies, depend on the mesh.", "Tunnelling between branches is in the conductivity, and is left out of the shares of the heat and of the medians.", "The grains' walls are taken to scatter every phonon. The values by axis within one grain include tunnelling.", "An element's sites are numbered in the order in which the structure lists them.", "Wavevectors q are in the reciprocal axes of the conventional cell.", "The values leave out spin–orbit coupling."], "caution": "The crystal's structure or ground state is in some doubt; see the notes after the results.", "values": {"conductivity_W_per_m_K": 8.9, "conductivity_by_axis_W_per_m_K": {"a": 8.9, "b": 9.6, "c": 8.2}, "isotopically_pure_conductivity_W_per_m_K": 9.3, "conductivity_in_100_nm_grains_W_per_m_K": 6.0, "conductivity_by_axis_within_one_100_nm_grain_W_per_m_K": {"a": 6.0, "b": 6.6, "c": 5.4}, "frequency_below_which_heat_is_carried_in_100_nm_grains_cm-1": {"50%": 85, "90%": 152}, "percent_of_heat_by_the_lowest_three_branches_in_100_nm_grains": 69, "lattice_thermal_diffusivity_mm2_per_s": 4.8, "isochoric_heat_capacity_MJ_per_m3_K": 1.84, "heat_carriers": {"median_free_path_nm": 37, "median_speed_km_per_s": 2.5, "median_lifetime_ps": 15, "percent_of_heat_capacity_that_carries_half_the_heat": 2.9}, "frequency_below_which_heat_is_carried_cm-1": {"50%": 72, "90%": 142}, "percent_of_heat_by_frequency_cm-1": {"0 to 20": 4, "20 to 40": 17, "40 to 60": 18, "60 to 80": 19, "80 to 100": 16, "100 to 120": 8, "120 to 140": 6, "140 to 160": 5, "160 to 180": 3, "over 180": 2}, "percent_of_heat_by_branch": {"1": 29, "2": 23, "3": 25, "4": 5, "5": 4, "6": 3, "7 to 18": 11}, "modes_that_carry_the_most_heat": [{"branch": 3, "at": "q = (1/13, 0, 0)", "equivalent_wavevectors": 2, "frequency_cm-1": 23, "speed_km_per_s": 4.7, "lifetime_ps": 150, "percent_of_heat": 1.8}, {"branch": 3, "at": "q = (0, 1/17, 0)", "equivalent_wavevectors": 2, "frequency_cm-1": 24, "speed_km_per_s": 4.8, "lifetime_ps": 97, "percent_of_heat": 1.3}, {"branch": 3, "at": "q = (0, 0, 1/11)", "equivalent_wavevectors": 2, "frequency_cm-1": 26, "speed_km_per_s": 5.4, "lifetime_ps": 77, "percent_of_heat": 1.2}, {"branch": 3, "at": "q = (0, 1/17, 1/11)", "equivalent_wavevectors": 4, "frequency_cm-1": 32, "speed_km_per_s": 4.7, "lifetime_ps": 52, "percent_of_heat": 1.1}, {"branch": 3, "at": "q = (1/13, 1/17, 0)", "equivalent_wavevectors": 4, "frequency_cm-1": 35, "speed_km_per_s": 5.0, "lifetime_ps": 40, "percent_of_heat": 0.9}, {"branch": 1, "at": "q = (1/13, 1/17, 0)", "equivalent_wavevectors": 4, "frequency_cm-1": 19, "speed_km_per_s": 2.7, "lifetime_ps": 130, "percent_of_heat": 0.9}, {"branch": 1, "at": "q = (0, 0, 1/11)", "equivalent_wavevectors": 2, "frequency_cm-1": 12, "speed_km_per_s": 2.6, "lifetime_ps": 200, "percent_of_heat": 0.7}, {"branch": 1, "at": "q = (0, 1/17, 0)", "equivalent_wavevectors": 2, "frequency_cm-1": 13, "speed_km_per_s": 2.5, "lifetime_ps": 180, "percent_of_heat": 0.6}], "heat_capacity_weighted_anharmonic_linewidth_percent_of_frequency": 0.81, "cubic_forces_at_classical_thermal_displacements_percent_of_harmonic": 17, "four_phonon_percent_of_heat_carrying_phonons_scattering": 6, "tunnelling_percent_of_conductivity": 1}, "structure": {"cell": {"a": 5.299, "b": 3.96, "c": 6.347, "beta": 90.15}, "sites": [["Fe", "1a", 0, 0, 0], ["Ru", "1h", 0.5, 0.5, 0.5], ["Te", "2m", 0.2161, 0, 0.3603], ["Te", "2n", 0.2732, 0.5, 0.8695]], "relaxed_in": "r²SCAN", "starting_structure": "a calculated one from the Open Quantum Materials Database"}, "ground_state": {"method": "r²SCAN", "program": "dft", "energy_above_hull_meV_per_atom": 20, "magnetic_order": "none"}, "notes_on_the_results": {"notes": ["The conductivity would be 9% higher without four-phonon scattering, and 2% lower in the relaxation-time approximation.", "Our own correction for the longest sound waves, which phono3py's mesh samples poorly, gives 6% of the conductivity.", "By the fitted force constants, the lowest optical mode at Γ is 110 cm⁻¹, moving the atoms mostly along b, with 73% of its kinetic energy on Te (43% on Te2 and 30% on Te1), 17% on Ru and 10% on Fe; and the lowest mode of the waves that double the cell, at q = (0, 0, 1/2), is 64 cm⁻¹, moving the atoms mostly along b, with 70% of its kinetic energy on Te (64% on Te1) and 30% on Ru. A mode can be low because its atoms are heavy, so these shares needn't show which atom is held most loosely.", "A separate calculation of its harmonic spectrum, by frozen waves, found no imaginary mode at its own wavevectors.", "The remaining notes are on the crystal's structure and ground state.", "In r²SCAN, a gap as narrow as this crystal's is often half the real one, or less."]}, "run_times": {"this_property": ["Drawing of randomly displaced supercells: 2 s on 4 vCPUs (AMD EPYC).", "r²SCAN single point, 234 runs: from 15 s (24 atoms, 2×2×2 k-mesh) to 42 s (30 atoms, 12 k-points) on 4 vCPUs (AMD EPYC), summing to 94 min.", "r²SCAN single point, 14 runs: from 9 s (30 atoms, 15 k-points) to 22 s (30 atoms, 3×3×3 k-mesh) on 16 vCPUs (AMD EPYC), summing to 3.1 min.", "r²SCAN DFPT permittivity and Born charges with their ground state (6 atoms, 160 k-points, 936-point k-mesh for the density and further k-points of its own for the field's response): 89 s on 16 vCPUs (AMD EPYC).", "phono3py and FourPhonon, phonon Boltzmann transport with three-phonon scattering and randomly sampled four-phonon processes, after a fit of force constants to given forces (6 atoms, 2,431 three-phonon q-points): 6.1 min on 16 vCPUs (AMD EPYC).", "Together these used 9.1 vCPU-hours."]}}